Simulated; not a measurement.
{"formula": "Pd9SnBi2", "space_group": "P4/mmm", "property": "Bader charges", "method": {"name": "r²SCAN, with Bader's analysis of the density", "program": "our DFT code", "known_error": "In our tests on over 100 crystals, our DFT code's and VASP's mean charges of an element differed by 0.01 e in the median, and by about 0.3 e at most, in perchlorates, where our DFT code's match a calculation with all the electrons."}, "notes": ["A Bader charge is not an oxidation state: in a salt it's usually smaller, and in an alloy it also counts how the atoms share the space.", "Our own script averages the atoms' charges, and gives any maximum of the density on a bond between two like atoms of a non-metal or metalloid to those atoms.", "Electrons between the atoms, as in an electride, count as an atom's unless the density has a maximum there.", "The values leave out spin–orbit coupling."], "structure": {"cell": {"a": 4.074, "c": 12.178}, "sites": [["Pd", "1a", 0, 0, 0], ["Pd", "2e", 0, 0.5, 0.5], ["Pd", "2g", 0, 0, 0.331], ["Pd", "4i", 0, 0.5, 0.1591], ["Sn", "1c", 0.5, 0.5, 0], ["Bi", "2h", 0.5, 0.5, 0.3297]], "relaxed_in": "r²SCAN", "starting_structure": "a calculated one from the Alexandria database"}, "values": {"mean_charges_e": {"Pd": -0.24, "Sn": 0.86, "Bi": 0.65}, "mean_basin_volumes_Å3": {"Pd": 16.5, "Sn": 15.7, "Bi": 18.9}}, "ground_state": {"method": "r²SCAN", "program": "our DFT code", "energy_above_hull_meV_per_atom": 17, "magnetic_order": "none"}, "run_times": {"this_property": ["Our DFT code, r²SCAN single point with Bader charges (12 atoms, 432 k-points): 29 s on 4 vCPUs (AMD EPYC)."]}}